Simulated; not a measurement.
{"formula": "CsAgF3", "space_group": "I4/mcm", "property": "electric field gradients and quadrupole couplings", "method": {"name": "r²SCAN", "program": "dft", "known_error": "In our tests on 74 crystals, none a known magnet or with a U, 83 quadrupole couplings lay typically 10% from the measured ones, but small ones can be far off, and in four salts with nearly degenerate d orbitals Fe's Mössbauer splittings were mostly 1.6 to 3 times too large."}, "notes": ["The gradients are for atoms at rest. Vzz is the tensor's principal value of largest size. A coupling is the size of eQVzz/h, for the isotope's tabulated quadrupole moment Q (Stone, IAEA, INDC(NDS)-0833, 2021). A site's number counts its element's sites in the structure's order.", "The gradients are those of the magnetic state, whose order, uneven filling of the orbitals or slight distortion can give a site a gradient or an asymmetry that the structure's symmetry forbids. Where it makes a site's atoms differ, the largest is given. An NQR line leaves out the hyperfine field of that order, which would split it.", "The remaining notes are on the crystal's structure and ground state.", "r²SCAN can choose the wrong magnetic order, or give one to a crystal that really has none."], "caution": "The crystal's structure or ground state is in some doubt; see the notes after the results.", "structure": {"cell": {"a": 6.451, "c": 8.585}, "sites": [["Cs", "4a", 0, 0, 0.25], ["Ag", "4d", 0, 0.5, 0], ["F", "4b", 0, 0.5, 0.25], ["F", "8h", 0.2279, 0.7279, 0]], "relaxed_in": "r²SCAN", "starting_structure": "a measured one from the Crystallography Open Database"}, "values": {"sites": {"Cs": {"Vzz_1e21_V_per_m2": -0.28, "asymmetry": 0.0, "Vzz_axis": "along c", "isotope": "133Cs", "quadrupole_coupling_size_MHz": 0.023, "highest_NQR_line_MHz": 0.005}, "Ag": {"Vzz_1e21_V_per_m2": -10.8, "asymmetry": 0.19}, "F1": {"Vzz_1e21_V_per_m2": 17.6, "asymmetry": 0.0}, "F2": {"Vzz_1e21_V_per_m2": 13.9, "asymmetry": 0.03}}}, "ground_state": {"method": "r²SCAN", "program": "dft", "energy_above_hull_meV_per_atom": 0, "magnetic_order": "antiferromagnetic"}, "notes_on_the_results": {"notes": ["The remaining notes are on the crystal's structure and ground state.", "Without a U, the gap in r²SCAN of a compound with moments on an open d shell can be several times too narrow."]}, "run_times": {"this_property": ["r²SCAN single point with electric field gradients (20 atoms, 256 k-points, spin-polarised): 15 s on 16 vCPUs (AMD EPYC)."]}}